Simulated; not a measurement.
{"formula": "CaCr2Al20", "space_group": "Fd-3m", "property": "magnetic moments under pressure", "method": {"name": "r²SCAN, from cells of slightly less and more volume with the shape and atoms relaxed, at 0 K", "program": "dft", "known_error": "In our tests of r²SCAN on three strongly magnetic metals, the net moment's fall with pressure was within 12% of the measured one in two of them, but three times too small in YFe₂, and in 29 crystals whose d ln m/d ln V was 1 or more, another meta-GGA found no magnetic order in half, and typically differed by a factor of two in the rest."}, "notes": ["The remaining notes are on the crystal's structure and ground state.", "r²SCAN puts the magnetic metals Cr, Fe and Co too low in energy beside many of their compounds, so one that has been made can seem unstable, most of all where that element is among its competing phases.", "r²SCAN can give a metal moments that are too large, or that the real one lacks, and can choose the wrong order."], "values": {"log_moment_slope_with_log_volume": 3.4, "hydrostatic_bulk_modulus_GPa": 88.3}, "structure": {"origin_choice": 2, "cell": {"a": 14.382}, "sites": [["Ca", "8a", 0.125, 0.125, 0.125], ["Cr", "16d", 0.5, 0.5, 0.5], ["Al", "16c", 0, 0, 0], ["Al", "48f", 0.4884, 0.125, 0.125], ["Al", "96g", 0.0584, 0.0584, 0.3262]], "relaxed_in": "r²SCAN", "starting_structure": "a calculated one from the Materials Project"}, "ground_state": {"method": "r²SCAN", "program": "dft", "energy_above_hull_meV_per_atom": 6, "magnetic_order": "ferromagnetic"}, "notes_on_the_results": {"notes": ["With 2% less and more volume (steps of 0.02 in ln V), and the shape and atoms relaxed, in the same magnetic order, the pressure changes by +1.85 and −1.68 GPa, which is a bulk modulus of 88.3 GPa.", "The integral of the spin density's size, which is 0.22 μB per atom, changes by −6.68% when squeezed and by +6.91% when stretched, so d ln m/d ln V is 3.40. The net moment changes by −0.158 and +0.169 μB per formula unit."]}, "run_times": {"this_property": ["r²SCAN relaxation in a fixed cell, 3 runs (46 atoms, 5×5×5 k-mesh, spin-polarised, 3 steps): 37 to 46 s each on 16 vCPUs (AMD EPYC), summing to 2.1 min."]}}